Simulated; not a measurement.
{"material": "amorphous Ga₀.₉Si₀.₁O₁.₅₅ on Si", "family": "amorphous insulators on silicon, germanium and other cubic channels", "design": {"channel": "Si", "host": "Ga", "guest": "Si", "share": 0.1, "nitrogen": 0}, "what": "one cell of amorphous Ga₀.₉Si₀.₁O₁.₅₅", "formula": "Ga44O76Si5", "method": "Quenched from the melt with the learned potential PET-MAD, which also gave the vibrations, and relaxed with its cell in r²SCAN (our DFT code). The gap with vibrations is from one snapshot, so its difference from the gap at rest is noisy. A gap is at Γ. It passes over one filled level for every 20 anions, and up to as many empty ones that are spread over fewer than ten atoms. The optical permittivity is from r²SCAN in VASP.", "check_against_measurements": {"summary": "This method failed its check, against internal photoemission from one group on 12 channels and photoemission from seven groups on silicon. Between channels, a change in the insulator's conduction edge over the channel's valence edge was 0.68 eV off (root mean square), where 0.5 was allowed and predicting no change gives 0.70. A change of insulator was 0.69 eV off for electrons, against 0.64, and 0.87 for holes, against 0.92. Without silica, both were about twice as far off as predicting no change. Against internal photoemission, the conduction edges of insulators other than silica lay 0.5 eV too low on silicon, on average, and 0.5 eV too high on germanium. Barriers for holes were 0.7 eV too high on average, and Al₂O₃'s and HfO₂'s on silicon 0.9 to 2.3 eV too high. Nine of the alloy channels weren't compared, SiGe among them. The channel's gap, which the barrier for electrons subtracts, is unchecked, as are the density, the permittivity and the bonds.", "properties": {}}, "caveats": ["By our own rule, a cell is partly crystallised if its cations' strongest Bragg peak is over half a perfect crystal's. Glassy ones have 0.15 to 0.4 of it, and some lie between.", "The hybrid's gaps of these glasses can miss those of real films by about 2 eV either way. Silica's is 9.9 eV against a measured 8.9 (Afanas'ev and Stesmans, 2000)."], "quench_ps": 15.0, "partly_crystallised": false, "density_g_cm3": 4.523, "optical_permittivity_zz": 3.156, "gap_ev": {"r2scan": 2.834, "hse06": 4.01, "dielectric_dependent_pbe0": 5.437, "dielectric_dependent_pbe0_with_vibrations": 4.945}, "cations": {"Ga": {"anions_around": 4.341, "median_bond_angstrom": 1.865}, "Si": {"anions_around": 4.0, "median_bond_angstrom": 1.621}}, "largest_force_left_ev_angstrom": 0.033, "structure_from_learned_potential": {"lattice_angstrom": [[11.789, 0.0, 0.0], [0.0, 11.789, 0.0], [0.0, 0.0, 11.789]], "sites_fractional": [["O", 0.3285, 0.5472, 0.2371], ["O", 0.8893, 0.7025, 0.5417], ["O", 0.3634, 0.6528, 0.9961], ["O", 0.5833, 0.8159, 0.0364], ["Ga", 0.437, 0.2762, 0.5417], ["O", 0.0189, 0.7821, 0.7481], ["Ga", 0.0739, 0.1406, 0.8028], ["O", 0.6252, 0.7458, 0.784], ["Ga", 0.0754, 0.7445, 0.8898], ["O", 0.4417, 0.7506, 0.2339], ["O", 0.5312, 0.1766, 0.6746], ["O", 0.2642, 0.0874, 0.9888], ["Ga", 0.6694, 0.4035, 0.623], ["O", 0.3312, 0.1221, 0.2608], ["Ga", 0.8255, 0.195, 0.768], ["O", 0.3799, 0.3567, 0.6588], ["Ga", 0.7693, 0.3098, 0.9836], ["Ga", 0.5777, 0.1571, 0.2161], ["Ga", 0.9455, 0.8289, 0.464], ["Ga", 0.3756, 0.5105, 0.3897], ["Ga", 0.502, 0.9208, 0.9484], ["Si", 0.0172, 0.4317, 0.3767], ["Ga", 0.8301, 0.586, 0.4564], ["Ga", 0.6033, 0.0575, 0.6086], ["O", 0.1329, 0.2039, 0.4103], ["Ga", 0.321, 0.3, 0.7932], ["Ga", 0.9001, 0.9574, 0.9612], ["O", 0.9747, 0.6255, 0.9418], ["Ga", 0.5163, 0.7721, 0.6633], ["O", 0.7859, 0.8591, 0.9023], ["O", 0.7118, 0.5279, 0.539], ["Ga", 0.3915, 0.5229, 0.669], ["O", 0.6329, 0.3886, 0.0201], ["O", 0.9394, 0.0837, 0.8746], ["O", 0.6761, 0.8656, 0.2577], ["O", 0.9019, 0.1617, 0.4841], ["Ga", 0.3239, 0.7354, 0.8606], ["Ga", 0.2192, 0.7018, 0.5368], ["O", 0.5293, 0.0157, 0.2616], ["O", 0.1842, 0.2433, 0.8099], ["O", 0.2355, 0.8164, 0.6365], ["O", 0.0913, 0.7423, 0.4502], ["Ga", 0.7849, 0.7564, 0.2679], ["Ga", 0.109, 0.8926, 0.6718], ["O", 0.8109, 0.7199, 0.1178], ["O", 0.0023, 0.4014, 0.5085], ["O", 0.7242, 0.6541, 0.3629], ["O", 0.5421, 0.4973, 0.3494], ["O", 0.5371, 0.2822, 0.2904], ["O", 0.9943, 0.8374, 0.0059], ["O", 0.4122, 0.6722, 0.7372], ["Ga", 0.2758, 0.2236, 0.3704], ["Ga", 0.5327, 0.8707, 0.1818], ["O", 0.7534, 0.085, 0.6678], ["O", 0.3728, 0.1466, 0.4802], ["O", 0.9341, 0.8018, 0.3067], ["O", 0.7348, 0.3723, 0.3485], ["O", 0.1906, 0.6348, 0.8498], ["O", 0.4964, 0.1817, 0.0845], ["Si", 0.8343, 0.1153, 0.1691], ["O", 0.4499, 0.2572, 0.8786], ["Ga", 0.9292, 0.2882, 0.5777], ["Ga", 0.433, 0.6022, 0.1308], ["Si", 0.3386, 0.7859, 0.3251], ["O", 0.5864, 0.0469, 0.4577], ["Ga", 0.9959, 0.1751, 0.3578], ["O", 0.4561, 0.5393, 0.5295], ["O", 0.5667, 0.9235, 0.6766], ["Ga", 0.176, 0.5236, 0.1921], ["O", 0.8239, 0.6066, 0.7604], ["O", 0.921, 0.5273, 0.3462], ["O", 0.9498, 0.0959, 0.2366], ["O", 0.9672, 0.3274, 0.2937], ["O", 0.5902, 0.4779, 0.7365], ["O", 0.0661, 0.6475, 0.181], ["O", 0.6973, 0.5987, 0.9533], ["Si", 0.6749, 0.5164, 0.0662], ["O", 0.204, 0.8259, 0.9251], ["Ga", 0.6917, 0.983, 0.3608], ["Ga", 0.7177, 0.7554, 0.9954], ["Ga", 0.5649, 0.1616, 0.8271], ["Ga", 0.9254, 0.5088, 0.8464], ["O", 0.4049, 0.4478, 0.046], ["O", 0.5862, 0.5837, 0.1407], ["O", 0.2971, 0.4575, 0.8178], ["Ga", 0.9598, 0.6971, 0.0787], ["Ga", 0.2814, 0.5163, 0.9651], ["O", 0.1527, 0.0055, 0.7737], ["Ga", 0.5915, 0.6104, 0.4627], ["O", 0.813, 0.8796, 0.6781], ["O", 0.8152, 0.2501, 0.1236], ["Ga", 0.8767, 0.7394, 0.6941], ["O", 0.3487, 0.356, 0.4184], ["O", 0.1637, 0.4723, 0.0513], ["O", 0.3191, 0.6781, 0.4144], ["Ga", 0.6924, 0.9, 0.7757], ["Ga", 0.8326, 0.383, 0.2328], ["O", 0.87, 0.3736, 0.8927], ["Ga", 0.67, 0.5967, 0.7926], ["O", 0.9684, 0.1948, 0.698], ["O", 0.5835, 0.3308, 0.5046], ["Ga", 0.8653, 0.0215, 0.5736], ["O", 0.6017, 0.0148, 0.8755], ["O", 0.0246, 0.4715, 0.7379], ["Si", 0.6009, 0.3727, 0.3688], ["O", 0.3774, 0.8931, 0.3993], ["Ga", 0.4301, 0.0349, 0.3857], ["O", 0.7944, 0.3194, 0.6573], ["O", 0.7087, 0.2154, 0.8718], ["O", 0.39, 0.8866, 0.848], ["Ga", 0.1627, 0.5242, 0.7414], ["O", 0.5687, 0.7473, 0.5236], ["O", 0.1401, 0.4692, 0.3332], ["Ga", 0.253, 0.9683, 0.8942], ["Ga", 0.0888, 0.7518, 0.2946], ["O", 0.4281, 0.9492, 0.0833], ["O", 0.2377, 0.5619, 0.6106], ["O", 0.8146, 0.9396, 0.4474], ["Ga", 0.4834, 0.3239, 0.018], ["O", 0.0058, 0.9423, 0.562], ["O", 0.7969, 0.4822, 0.1202], ["O", 0.8153, 0.0248, 0.0719], ["O", 0.2238, 0.8114, 0.2547], ["O", 0.7256, 0.1104, 0.2592], ["Ga", 0.3564, 0.0858, 0.1108]]}, "structure_after_r2scan": {"lattice_angstrom": [[11.821, -0.074, -0.24], [-0.074, 11.513, 0.152], [-0.24, 0.152, 11.94]], "sites_fractional": [["O", 0.3282, 0.5441, 0.2344], ["O", 0.8967, 0.705, 0.5452], ["O", 0.3696, 0.6479, 0.9912], ["O", 0.5806, 0.8149, 0.0375], ["Ga", 0.438, 0.2763, 0.5435], ["O", 0.0213, 0.7831, 0.7512], ["Ga", 0.0729, 0.1401, 0.8083], ["O", 0.6265, 0.7445, 0.7788], ["Ga", 0.0779, 0.7435, 0.8934], ["O", 0.4399, 0.7485, 0.2368], ["O", 0.5336, 0.1824, 0.6686], ["O", 0.258, 0.0894, 0.9921], ["Ga", 0.671, 0.4038, 0.6236], ["O", 0.3329, 0.1232, 0.2594], ["Ga", 0.8292, 0.1983, 0.7702], ["O", 0.3747, 0.3544, 0.6557], ["Ga", 0.7697, 0.3075, 0.981], ["Ga", 0.5763, 0.1575, 0.2192], ["Ga", 0.9496, 0.8334, 0.4618], ["Ga", 0.3739, 0.5122, 0.3899], ["Ga", 0.5006, 0.9241, 0.949], ["Si", 0.02, 0.4368, 0.381], ["Ga", 0.8299, 0.5893, 0.4608], ["Ga", 0.6052, 0.0632, 0.6038], ["O", 0.1373, 0.1875, 0.4063], ["Ga", 0.3195, 0.2984, 0.7895], ["Ga", 0.8992, 0.9599, 0.9659], ["O", 0.9792, 0.6212, 0.9442], ["Ga", 0.5156, 0.773, 0.659], ["O", 0.7835, 0.863, 0.9033], ["O", 0.7119, 0.5345, 0.543], ["Ga", 0.3884, 0.5236, 0.6651], ["O", 0.6339, 0.3855, 0.0152], ["O", 0.9389, 0.0904, 0.8816], ["O", 0.6767, 0.8661, 0.254], ["O", 0.9001, 0.1644, 0.4866], ["Ga", 0.3253, 0.7347, 0.8575], ["Ga", 0.2216, 0.7073, 0.5338], ["O", 0.5258, 0.0117, 0.2634], ["O", 0.1806, 0.2492, 0.8111], ["O", 0.2362, 0.8181, 0.6379], ["O", 0.0945, 0.7513, 0.4463], ["Ga", 0.7869, 0.7569, 0.264], ["Ga", 0.1117, 0.894, 0.6732], ["O", 0.8113, 0.7229, 0.1164], ["O", 0.0203, 0.3938, 0.5099], ["O", 0.7243, 0.6599, 0.3653], ["O", 0.539, 0.5039, 0.3516], ["O", 0.5383, 0.285, 0.2891], ["O", 0.9961, 0.8383, 0.0048], ["O", 0.4117, 0.6734, 0.7342], ["Ga", 0.2767, 0.2193, 0.3691], ["Ga", 0.5307, 0.8681, 0.1807], ["O", 0.7535, 0.088, 0.6679], ["O", 0.3773, 0.1421, 0.4793], ["O", 0.9341, 0.8079, 0.3055], ["O", 0.7339, 0.382, 0.349], ["O", 0.1909, 0.6329, 0.8463], ["O", 0.4962, 0.1789, 0.0857], ["Si", 0.8322, 0.1111, 0.1728], ["O", 0.4506, 0.2523, 0.874], ["Ga", 0.9321, 0.2906, 0.5804], ["Ga", 0.4324, 0.5908, 0.1289], ["Si", 0.3359, 0.7827, 0.32], ["O", 0.5896, 0.047, 0.4552], ["Ga", 0.9936, 0.1748, 0.3652], ["O", 0.4573, 0.5391, 0.5311], ["O", 0.5636, 0.9282, 0.675], ["Ga", 0.174, 0.5238, 0.1896], ["O", 0.8256, 0.6062, 0.7635], ["O", 0.9275, 0.5388, 0.3607], ["O", 0.9467, 0.0937, 0.2451], ["O", 0.9621, 0.3314, 0.3011], ["O", 0.5959, 0.4708, 0.7374], ["O", 0.0592, 0.6437, 0.183], ["O", 0.6946, 0.6003, 0.9531], ["Si", 0.6745, 0.5149, 0.0646], ["O", 0.2085, 0.8205, 0.9337], ["Ga", 0.6899, 0.9784, 0.3624], ["Ga", 0.7132, 0.7592, 0.9958], ["Ga", 0.5658, 0.1634, 0.8203], ["Ga", 0.9305, 0.5059, 0.8456], ["O", 0.3991, 0.4362, 0.0483], ["O", 0.5859, 0.5762, 0.1382], ["O", 0.2997, 0.4571, 0.816], ["Ga", 0.9567, 0.695, 0.0752], ["Ga", 0.2783, 0.5124, 0.962], ["O", 0.1505, 0.0047, 0.7795], ["Ga", 0.5913, 0.6165, 0.4629], ["O", 0.8121, 0.8817, 0.6803], ["O", 0.8132, 0.2492, 0.1245], ["Ga", 0.8794, 0.7404, 0.6933], ["O", 0.3488, 0.3548, 0.418], ["O", 0.1628, 0.474, 0.0501], ["O", 0.3135, 0.6732, 0.4118], ["Ga", 0.6922, 0.902, 0.7735], ["Ga", 0.8266, 0.3771, 0.2337], ["O", 0.8755, 0.368, 0.8955], ["Ga", 0.6732, 0.5941, 0.7931], ["O", 0.9684, 0.1896, 0.6984], ["O", 0.5852, 0.3316, 0.5031], ["Ga", 0.8638, 0.0206, 0.578], ["O", 0.6005, 0.0149, 0.8732], ["O", 0.023, 0.4703, 0.7367], ["Si", 0.6005, 0.3771, 0.3694], ["O", 0.3698, 0.8902, 0.3976], ["Ga", 0.4309, 0.0325, 0.3847], ["O", 0.8012, 0.325, 0.6574], ["O", 0.71, 0.2166, 0.8667], ["O", 0.386, 0.8915, 0.8474], ["Ga", 0.1625, 0.5233, 0.7372], ["O", 0.5643, 0.7546, 0.5205], ["O", 0.1404, 0.4699, 0.3309], ["Ga", 0.2528, 0.9677, 0.901], ["Ga", 0.0847, 0.7525, 0.2923], ["O", 0.427, 0.9496, 0.0798], ["O", 0.2347, 0.5623, 0.6085], ["O", 0.8152, 0.9386, 0.4497], ["Ga", 0.4841, 0.3202, 0.0115], ["O", 0.0061, 0.9455, 0.5646], ["O", 0.7972, 0.4834, 0.1219], ["O", 0.8159, 0.0213, 0.0754], ["O", 0.2203, 0.8065, 0.2468], ["O", 0.7245, 0.1081, 0.2583], ["Ga", 0.3546, 0.0862, 0.1126]]}, "run_times": ["r²SCAN and HSE06 on the channel's crystal in our DFT code (8 atoms): 26 s on 16 vCPUs (Intel Xeon).", "melt, quench and vibrations of the glass with PET-MAD, 6 runs (125 atoms): 2,671 to 3,158 s each on 4 vCPUs (AMD EPYC).", "r²SCAN relaxation of the glass in our DFT code, 6 runs (125 atoms): 157 to 601 s each on 16 vCPUs (AMD EPYC, Intel Xeon).", "levels of the glass in our DFT code, once with HSE06 and twice with dielectric-dependent PBE0, 6 runs (125 atoms): 372 to 672 s each on 16 vCPUs (AMD EPYC).", "melt and quench of the insulator on the channel with PET-MAD, 10 runs (239 atoms): 637 to 1,332 s each on 16 vCPUs (AMD EPYC, Intel Xeon).", "r²SCAN relaxation of the stack in our DFT code, 10 runs (239 atoms): 122 to 452 s each on 16 vCPUs (AMD EPYC, Intel Xeon)."]}